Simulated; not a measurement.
{"formula": "TiIr3Zn2", "space_group": "Cmmm", "property": "relaxed structure and formation energy", "method": {"name": "r²SCAN", "program": "our DFT code", "known_error": "On alloys and other crystals with few anions or none in our tests, it missed measured formation enthalpies by 0.05 eV per atom and volumes by 1.5% on average. Its competing phases and elements may have used any of our builds. Put on one zero, their energies agreed within 0.13 meV per atom in nine of ten, but about one magnetic run in fifty ended in another state."}, "notes": ["A learned potential took the relaxation's first steps, and DFT finished it. No distortion of lower symmetry was looked for, except any that an order of spins or orbitals brings, so the crystal may be unstable against one.", "The values with spin–orbit coupling rest on a further run, with no atom moved. All the others leave it out. In our tests on six compounds, our DFT code and VASP differed by 0.01 eV per atom on average in the coupling's effect on the formation energy.", "The hull is built from a list of measured and predicted phases of these elements, in the same method. Most of those were relaxed by a learned potential and then loosely by DFT, which in a few left the potential's cell as it was.", "In our tests the cohesive energies of 22 transition metals missed by 0.4 eV per atom on average, and a compound carries its elements' errors in proportion.", "The states at the Fermi level are averaged over about 0.1 eV.", "A label such as Ir1 counts that element's sites, in the structure's order.", "The formation energy is relative to ω-Ti (lower in r²SCAN than its usual form), fcc Ir and hcp Zn.", "Our list of phases has no other structure of this formula, so none was compared."], "structure": {"cell": {"a": 4.293, "b": 12.876, "c": 6.026}, "sites": [["Ti", "4i", 0, 0.1622, 0], ["Ir", "4k", 0, 0, 0.2549], ["Ir", "8n", 0, 0.3323, 0.2495], ["Zn", "2b", 0.5, 0, 0], ["Zn", "2c", 0.5, 0, 0.5], ["Zn", "4j", 0, 0.1682, 0.5]], "relaxed_in": "r²SCAN", "before_relaxation": {"source": "a calculated one from the Alexandria database", "space_group": "Cmmm", "cell": {"a": 4.329, "b": 12.982, "c": 6.092}, "sites": [["Ti", "4i", 0, 0.1622, 0], ["Ir", "4k", 0, 0, 0.2547], ["Ir", "8n", 0, 0.3318, 0.2488], ["Zn", "2b", 0.5, 0, 0], ["Zn", "2c", 0.5, 0, 0.5], ["Zn", "4j", 0, 0.1679, 0.5]]}}, "values": {"formation_energy_eV_per_atom": -0.623, "energy_above_hull_meV_per_atom": 7, "cohesive_energy_eV_per_atom": 5.46, "band_gap_eV": 0.0, "states_at_fermi_level_per_eV_per_atom": 0.18, "unenhanced_sommerfeld_coefficient_mJ_per_K2_per_mol_of_atoms": 0.42, "density_g_per_cm3": 15.06, "volume_Å3_per_atom": 13.88, "magnetic_order": "none", "formation_energy_with_spin_orbit_eV_per_atom": -0.601, "band_gap_with_spin_orbit_eV": 0.0, "states_at_fermi_level_with_spin_orbit_per_eV_per_atom": 0.19, "dimensions_of_bonding": 3, "is_polar": false, "nearest_neighbours_Å": {"Ti–Ir": 2.59, "Ir–Zn": 2.6}, "neighbours": {"Ti": "8 Ir (2 at 2.59, 4 at 2.62 and 2 at 2.66 Å), 4 Zn (2 at 2.99 and 2 at 3.01 Å) and 2 Ti at 3.12 Å", "Ir1": "2 Ti at 2.59 Å, 6 Zn (2 at 2.61, 2 at 2.62 and 2 at 2.64 Å) and 6 Ir (1 at 2.95, 4 at 3.04 and 1 at 3.07 Å)", "Ir2": "5 Zn (1 at 2.60, 2 at 2.62 and 2 at 2.63 Å), 3 Ti (2 at 2.62 and 1 at 2.66 Å) and 6 Ir (1 at 3.01, 3 at 3.02 and 2 at 3.04 Å)", "Zn1": "8 Ir (4 at 2.63 and 4 at 2.64 Å), 4 Ti at 2.99 Å and 2 Zn at 3.01 Å", "Zn2": "8 Ir (4 at 2.61 and 4 at 2.63 Å) and 6 Zn (2 at 3.01 and 4 at 3.05 Å)", "Zn3": "8 Ir (2 at 2.60 and 6 at 2.62 Å), 4 Zn (2 at 3.01 and 2 at 3.05 Å) and 2 Ti at 3.01 Å"}, "lowest_mixture_of_other_formulas": [{"formula": "TiIr2Zn", "space_group": "Fm-3m", "share_of_atoms": 0.41, "formation_energy_eV_per_atom": -0.801, "structure_is_from": "the Materials Project"}, {"formula": "Ir4Zn9", "space_group": "I4/mmm", "share_of_atoms": 0.333, "formation_energy_eV_per_atom": -0.305, "structure_is_from": "our own calculations"}, {"formula": "TiIr3", "space_group": "Pm-3m", "share_of_atoms": 0.256, "formation_energy_eV_per_atom": -0.782, "structure_is_from": "the Materials Project"}], "energy_above_that_mixture_meV_per_atom": 7}, "notes_on_the_results": {"notes": ["No lower state came from starting with parallel spins.", "Its electrons could fill whole bands, but these overlap the next by at least 1.90 eV."]}, "run_times": {"relaxation_and_ground_state": ["The learned potential PET-MAD, first guess at the structure, which DFT may not use (12 atoms): 10 s on 4 vCPUs (AMD EPYC).", "Our DFT code, r²SCAN single point, 5 runs (12 atoms): from 12 s (192 k-points, light settings) to 26 s (540 k-points) on 4 vCPUs (AMD EPYC), summing to 93 s.", "Our DFT code, r²SCAN relaxation (12 atoms, 216 k-points, 5 steps): 11 s on 16 vCPUs (AMD EPYC).", "Our DFT code, r²SCAN single point with band energies (12 atoms, 270 k-points, bands at 238 k-points): 12 s on 16 vCPUs (AMD EPYC).", "Our DFT code, r²SCAN single point with density of states (12 atoms, 144 k-points, 1,152-point k-mesh for the density of states): 13 s on 16 vCPUs (AMD EPYC).", "Our DFT code, r²SCAN+SOC single point with density of states (12 atoms, 144 k-points, 1,152-point k-mesh for the density of states): 38 s on 16 vCPUs (AMD EPYC).", "Together these used 27 vCPU-minutes."]}}